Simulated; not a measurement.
{"material": "amorphous Si₄₅N₃₀C₂₅ at 2.381 g/cm³", "family": "covalent amorphous films", "design": {"base": "Si", "second": "N", "second_percent": 30, "third": "C", "third_percent": 25, "fourth": null, "fourth_percent": 0, "packing": 84}, "nominal_atomic_percent": {"C": 25.0, "N": 30.0, "Si": 45.0}, "method": "One cell of this glass, which learned potentials quenched from the melt and DFT then relaxed. One cell's values scatter about the glass's. Springs hindered gas molecules from forming while it was hot, and where there is Si they also hinder any O from bonding to C or H. The density is an input. So fast a quench leaves far more dangling bonds than a real film has, and the composition may really crystallise or unmix. VASP then calculated the cells in r²SCAN+rVV10 at one k-point, without spin. A cell counts as relaxed if no force is over 0.15 eV/Å. A learned potential proposes how the ions follow a strain or a field, and directions in which it slides are pinned. That can leave one cell's modulus a fifth too high. The moduli are Voigt's averages, an upper bound. Neighbours are counted within 0.4 Å of the sum of their covalent radii but not across four-membered rings, and their means are over the atoms other than hydrogen. The mean bond length averages each kind of bond's median, and leaves out bonds to hydrogen. The formation energy is from the elements' crystals and molecules, whose runs had their own cutoff and k-meshes, with no correction. The electrons' responses are plain r²SCAN's. The spectrum is of independent electrons on a finer mesh, with the empty bands raised by HSE06's shift. The index is at 633 nm, from ε∞ in a finite field, with that spectrum's dispersion. A defect's absorption can pull a cell's index below √ε∞.", "check_against_measurements": {"summary": "Against measurements on deposited films, at their measured densities, this method's mean error, and its root-mean-square error in a change, were: Young's modulus 15% high and 31% (9 cases, and 4 with no value); index 31% high and 76% (10 cases, and 7 with no value); dielectric constant κ 4% low and 23% (13 cases, and 1 with no value). Over amorphous materials of all sorts, they were 1% high and 2% for 50 bond lengths, and 1% high and 13% for 53 coordination numbers. The index did no better than predicting no change. No formation energy or thermal conductivity was compared.", "properties": {"Young's modulus": {"bar": "missed, with an error in a change of 31%, against a bar of 22% and 143% for predicting no change", "least_change_taken_as_resolved": "37%"}, "dielectric constant κ": {"bar": "missed, with an error in a change of 23%, against a bar of 15% and 40% for predicting no change", "least_change_taken_as_resolved": "27%"}, "mean bond length": {"bar": "missed, with an error in a change of 2.7% among films, against a bar of 2% and 22% for predicting no change", "least_change_taken_as_resolved": "4%"}, "mean coordination number": {"bar": "missed, with an error in a change of 13% (15% among films), against a bar of 10% and 69% for predicting no change", "least_change_taken_as_resolved": "17%"}}, "failed": {"refractive index": "an error in a change of 76%, against a bar of 3.5% and 18% for predicting no change"}}, "atoms_in_the_cell": {"C": 25, "N": 30, "Si": 45}, "density_g_per_cm3": 2.381, "youngs_modulus_gpa": 153.458, "mean_coordination": 3.44, "mean_bond_length_angstrom": 1.842, "formation_energy_ev_per_atom": -0.232, "pressure_gpa": -5.614, "bulk_modulus_gpa": 88.586, "shear_modulus_gpa": 63.345, "hse06_gap_between_levels_at_gamma_ev": 0.201, "failures": ["It gave no response to a field. Its gap in r²SCAN is under 0.25 eV, which is too narrow for a finite field."], "structure_from_the_learned_potential": {"cubic_cell_side_angstrom": 11.144, "positions_angstrom": {"C": [[10.049, 8.73, 1.583], [3.578, 5.329, 4.298], [7.318, 9.44, 5.522], [7.071, 9.636, 2.405], [9.341, 0.867, 6.281], [8.772, 1.016, 3.805], [1.345, 4.929, 10.548], [2.842, 5.792, 3.246], [2.989, 9.368, 0.153], [8.852, 3.71, 3.255], [8.903, 5.2, 0.591], [11.055, 8.461, 0.832], [8.983, 7.32, 10.162], [7.838, 3.197, 8.186], [1.198, 10.73, 5.121], [4.654, 8.18, 4.058], [2.495, 10.258, 5.347], [3.909, 1.826, 8.122], [3.994, 0.945, 7.209], [1.36, 5.079, 0.667], [7.442, 3.399, 3.664], [9.541, 10.8, 3.723], [7.474, 4.099, 9.006], [8.966, 6.263, 10.959], [8.959, 1.642, 5.151]], "N": [[6.292, 5.867, 4.804], [4.601, 4.636, 8.719], [7.354, 2.39, 0.207], [8.27, 10.632, 0.05], [3.129, 2.409, 4.0], [5.579, 1.876, 2.294], [5.646, 0.973, 4.603], [8.908, 0.953, 9.289], [6.224, 5.203, 11.031], [7.641, 9.514, 8.577], [4.441, 2.548, 10.876], [0.213, 1.829, 3.392], [4.444, 7.041, 1.161], [9.934, 1.651, 1.049], [2.358, 8.604, 2.765], [6.321, 6.957, 8.628], [4.965, 9.419, 7.342], [5.528, 0.018, 0.329], [6.725, 0.74, 7.229], [2.214, 9.821, 8.253], [10.452, 9.701, 9.382], [6.232, 8.566, 10.863], [0.887, 10.811, 1.927], [1.821, 2.196, 1.351], [5.275, 3.314, 5.791], [3.91, 7.804, 9.396], [1.082, 7.608, 9.473], [4.227, 6.677, 6.799], [3.846, 10.882, 2.749], [2.689, 4.201, 6.576]], "Si": [[0.49, 1.093, 0.919], [3.6, 3.688, 5.182], [6.045, 5.354, 9.267], [8.84, 10.377, 9.515], [1.163, 1.181, 9.899], [3.891, 3.182, 9.359], [1.286, 4.982, 2.477], [5.898, 6.126, 1.302], [0.609, 10.586, 8.499], [2.46, 8.72, 9.553], [0.293, 0.052, 3.525], [1.678, 2.7, 2.987], [10.969, 10.927, 6.407], [7.303, 8.073, 9.527], [1.555, 3.381, 9.395], [6.742, 9.978, 0.675], [9.766, 2.181, 2.735], [6.874, 1.639, 3.51], [4.39, 1.255, 3.412], [8.647, 1.233, 11.049], [6.523, 8.794, 3.93], [2.973, 1.64, 0.184], [8.992, 10.114, 5.426], [3.364, 9.59, 3.83], [8.267, 1.451, 7.747], [8.83, 9.718, 2.418], [4.876, 7.767, 7.964], [0.931, 4.143, 7.179], [6.649, 10.057, 7.122], [7.601, 4.086, 10.963], [7.237, 6.572, 3.435], [1.56, 9.289, 1.418], [3.565, 7.377, 2.657], [4.708, 6.605, 5.115], [3.393, 10.269, 7.04], [10.7, 8.161, 10.124], [6.571, 4.206, 5.042], [4.484, 8.18, 10.993], [9.316, 5.344, 2.487], [3.889, 10.873, 0.937], [5.744, 1.749, 0.586], [1.448, 5.95, 8.918], [3.387, 5.372, 7.649], [5.533, 1.556, 6.215], [8.869, 3.546, 5.206]]}}, "structure_relaxed_by_dft": {"cubic_cell_side_angstrom": 11.144, "positions_angstrom": {"C": [[10.129, 8.58, 1.732], [3.574, 5.282, 4.29], [7.286, 9.38, 5.526], [7.049, 9.602, 2.403], [9.308, 0.807, 6.249], [8.749, 0.958, 3.778], [1.372, 4.968, 10.518], [2.843, 5.732, 3.218], [2.96, 9.316, 0.148], [8.801, 3.671, 3.224], [8.872, 5.225, 0.623], [11.045, 8.358, 0.823], [8.951, 7.316, 10.149], [7.729, 3.203, 7.974], [1.173, 10.66, 5.071], [4.643, 8.147, 4.053], [2.468, 10.216, 5.331], [3.909, 1.811, 8.091], [3.974, 0.913, 7.178], [1.347, 5.03, 0.65], [7.396, 3.337, 3.64], [9.503, 10.751, 3.663], [7.474, 4.05, 8.947], [8.936, 6.281, 10.983], [8.918, 1.569, 5.124]], "N": [[6.272, 5.832, 4.816], [4.555, 4.643, 8.716], [7.326, 2.336, 0.216], [8.27, 10.573, 0.086], [3.083, 2.367, 3.986], [5.541, 1.849, 2.29], [5.609, 0.927, 4.597], [8.867, 0.917, 9.302], [6.231, 5.142, 10.982], [7.626, 9.49, 8.579], [4.39, 2.512, 10.871], [0.177, 1.771, 3.37], [4.425, 6.977, 1.146], [9.913, 1.608, 1.03], [2.348, 8.553, 2.769], [6.296, 6.951, 8.607], [4.931, 9.391, 7.342], [5.503, 11.128, 0.333], [6.713, 0.68, 7.233], [2.166, 9.787, 8.248], [10.433, 9.7, 9.372], [6.173, 8.559, 10.838], [0.841, 10.75, 1.866], [1.788, 2.136, 1.336], [5.226, 3.27, 5.767], [3.869, 7.759, 9.376], [1.039, 7.59, 9.453], [4.179, 6.652, 6.79], [3.807, 10.849, 2.733], [2.631, 4.17, 6.576]], "Si": [[0.46, 1.038, 0.89], [3.549, 3.653, 5.179], [6.062, 5.31, 9.191], [8.816, 10.347, 9.518], [1.15, 1.171, 9.859], [3.891, 3.165, 9.335], [1.255, 4.966, 2.468], [5.808, 5.945, 1.299], [0.565, 10.57, 8.465], [2.429, 8.68, 9.552], [0.255, 11.134, 3.476], [1.635, 2.677, 2.965], [10.887, 10.758, 6.338], [7.261, 8.056, 9.534], [1.571, 3.369, 9.35], [6.701, 9.931, 0.675], [9.726, 2.145, 2.713], [6.845, 1.558, 3.487], [4.349, 1.22, 3.406], [8.614, 1.191, 11.05], [6.502, 8.738, 3.926], [2.938, 1.587, 0.168], [8.955, 10.011, 5.351], [3.352, 9.546, 3.809], [8.239, 1.45, 7.75], [8.816, 9.667, 2.315], [4.849, 7.737, 7.954], [0.858, 4.099, 7.182], [6.623, 10.015, 7.13], [7.642, 4.031, 10.879], [7.161, 6.5, 3.407], [1.522, 9.192, 1.418], [3.559, 7.323, 2.658], [4.682, 6.575, 5.11], [3.364, 10.247, 7.043], [10.673, 8.149, 10.106], [6.521, 4.156, 5.014], [4.458, 8.117, 10.976], [9.238, 5.364, 2.534], [3.858, 10.824, 0.923], [5.707, 1.719, 0.586], [1.317, 5.923, 8.875], [3.336, 5.356, 7.647], [5.535, 1.525, 6.22], [8.795, 3.487, 5.195]]}}, "run_times": ["melt and quenches on learned NEPs in LAMMPS, and an anneal on PET-MAD-S 1.6, 6 runs (100 atoms): 2,411 to 4,282 s each on 4 vCPUs (AMD EPYC, Intel Xeon).", "r²SCAN+rVV10 relaxation in VASP, 6 runs (100 atoms): 378 to 945 s each on 16 vCPUs (AMD EPYC, Intel Xeon).", "r²SCAN response to a field in VASP, with no result: 102 s on 16 vCPUs (AMD EPYC).", "r²SCAN+rVV10 elastic constants in VASP, 6 runs (100 atoms): 896 to 2,249 s each on 16 vCPUs (AMD EPYC, Intel Xeon).", "HSE06 levels in VASP, 4 runs (100 atoms): 131 to 910 s each on 16 vCPUs (AMD EPYC).", "r²SCAN optical spectrum in VASP, 4 runs (100 atoms): 486 to 721 s each on 16 vCPUs (AMD EPYC).", "r²SCAN response to a field in VASP, 3 runs (100 atoms): 1,287 to 2,274 s each on 16 vCPUs (AMD EPYC, Intel Xeon).", "r²SCAN response to a field in VASP (again, by damped steps, as the Born charges had missed their sum rule), with no result: 12,144 s on 16 vCPUs (AMD EPYC).", "r²SCAN+rVV10 force constants in VASP, 3 runs (100 atoms): 585 to 718 s each on 16 vCPUs (AMD EPYC, Intel Xeon).", "r²SCAN response to a field in VASP (again, by damped steps, as the Born charges had missed their sum rule), 2 runs (100 atoms): 1,168 to 2,262 s each on 16 vCPUs (AMD EPYC, Intel Xeon)."]}